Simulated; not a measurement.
{"formula": "CsFeCl4", "space_group": "Pnma", "property": "Bader charges", "method": {"name": "r²SCAN+U+rVV10 (U = 2.5 eV on Fe), with Bader's analysis of the density", "program": "our DFT code", "known_error": "In our tests on over 100 crystals, our DFT code's and VASP's mean charges of an element differed by 0.01 e in the median, and by about 0.3 e at most, in perchlorates, where our DFT code's match a calculation with all the electrons."}, "notes": ["A Bader charge is not an oxidation state: in a salt it's usually smaller, and in an alloy it also counts how the atoms share the space.", "Our own script averages the atoms' charges, and gives any maximum of the density on a bond between two like atoms of a non-metal or metalloid to those atoms.", "The remaining notes are on the crystal's structure and ground state.", "In our tests on five chlorides and bromides, the gap in r²SCAN with a U was up to 1.5 eV too narrow.", "r²SCAN+U+rVV10 can choose the wrong magnetic order, or give one to a crystal that really has none."], "values": {"mean_charges_e": {"Cs": 0.9, "Fe": 1.61, "Cl": -0.63}, "mean_basin_volumes_Å3": {"Cs": 38.6, "Fe": 11.1, "Cl": 34.7}}, "structure": {"cell": {"a": 11.643, "b": 7.02, "c": 9.254}, "sites": [["Cs", "4c", 0.1796, 0.25, 0.173], ["Fe", "4c", 0.0726, 0.25, 0.6926], ["Cl", "4c", 0.2281, 0.25, 0.5567], ["Cl", "4c", 0.4111, 0.25, 0.9311], ["Cl", "8d", 0.0824, -0.0013, 0.8353]], "relaxed_in": "r²SCAN+U+rVV10 (U = 2.5 eV on Fe)", "starting_structure": "a measured one from the Crystallography Open Database"}, "ground_state": {"method": "r²SCAN+U+rVV10", "program": "our DFT code", "energy_above_hull_meV_per_atom": 9, "magnetic_order": "antiferromagnetic"}, "run_times": {"this_property": ["Our DFT code, r²SCAN+U+rVV10 single point with Bader charges (24 atoms, 48 k-points, spin-polarised): 99 s on 16 vCPUs (AMD EPYC)."]}}